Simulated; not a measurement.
{"formula": "CdZn4S5", "space_group": "P3m1", "property": "relaxed structure and formation energy", "method": {"name": "r²SCAN", "program": "dft", "known_error": "On compounds other than oxides and halides in our tests, it missed measured formation enthalpies by 0.06 eV per atom and volumes by 1.6% on average. Its competing phases and elements may have used any of our builds. Put on one zero, their energies agreed within 0.13 meV per atom in nine of ten, but about one magnetic run in fifty ended in another state."}, "notes": ["The hull is built from a list of measured and predicted phases of these elements, in the same method. Most of those were relaxed by a learned potential and then loosely by DFT, which in a few left the potential's cell as it was.", "A label such as Cd1 counts that element's sites, in the structure's order.", "The formation energy is relative to hcp Cd, hcp Zn and orthorhombic S₈.", "Our list of phases has no other structure of this formula, so none was compared.", "The relaxed crystal is itself among the listed phases, one from the Materials Project.", "The gap in r²SCAN is typically 20 to 30% too narrow, by our tests."], "values": {"formation_energy_eV_per_atom": -0.924, "energy_above_hull_meV_per_atom": 23, "cohesive_energy_eV_per_atom": 3.1, "band_gap_eV": 1.97, "gap_is_direct": true, "least_direct_gap_eV": 1.97, "density_g_per_cm3": 4.29, "volume_Å3_per_atom": 20.67, "magnetic_order": "none", "dimensions_of_bonding": 3, "is_polar": true, "nearest_neighbours_Å": {"Zn–S": 2.32, "Cd–S": 2.48}, "neighbours": {"Cd1 and Cd2": "4 S at 2.48 to 2.53 Å [CdS₄ tetrahedron, angles 102 to 116°]", "Zn1, Zn2, Zn3, Zn4, Zn5, Zn6, Zn7 and Zn8": "4 S at 2.32 to 2.36 Å [ZnS₄ tetrahedron]", "S1 and S2": "3 Zn at 2.36 Å and 1 Cd at 2.53 Å", "S3, S4, S5, S7, S8 and S9": "4 Zn at 2.34 to 2.36 Å", "S6 and S10": "1 Zn at 2.32 Å and 3 Cd at 2.48 Å"}, "shortest_distances_of_other_pairs_Å": {"Zn–Zn": 3.81, "Cd–Cd": 3.86, "Cd–Zn": 3.97}, "lowest_mixture_of_other_formulas": [{"formula": "ZnS", "space_group": "F-43m", "share_of_atoms": 0.8, "formation_energy_eV_per_atom": -0.982, "structure_is_from": "the Materials Project"}, {"formula": "CdS", "space_group": "P6_3mc", "share_of_atoms": 0.2, "formation_energy_eV_per_atom": -0.81, "structure_is_from": "the Materials Project"}], "energy_above_that_mixture_meV_per_atom": 23}, "measured": ["Measured on Zn4CdS5 (alloy, F-43m): band gap 3.25 eV (film, 190 nm, optical absorption)."], "structure": {"cell": {"a": 3.864, "c": 31.972}, "sites": [["Cd", "1a", 0, 0, 0], ["Cd", "1a", 0, 0, 0.2094], ["Zn", "1a", 0, 0, 0.4092], ["Zn", "1a", 0, 0, 0.6029], ["Zn", "1a", 0, 0, 0.7966], ["Zn", "1b", "1/3", "2/3", 0.1027], ["Zn", "1b", "1/3", "2/3", 0.3123], ["Zn", "1b", "1/3", "2/3", 0.506], ["Zn", "1b", "1/3", "2/3", 0.6998], ["Zn", "1b", "1/3", "2/3", 0.8932], ["S", "1a", 0, 0, 0.0791], ["S", "1a", 0, 0, 0.2885], ["S", "1a", 0, 0, 0.4822], ["S", "1a", 0, 0, 0.676], ["S", "1a", 0, 0, 0.8697], ["S", "1b", "1/3", "2/3", 0.1754], ["S", "1b", "1/3", "2/3", 0.3854], ["S", "1b", "1/3", "2/3", 0.5791], ["S", "1b", "1/3", "2/3", 0.7728], ["S", "1b", "1/3", "2/3", 0.9659]], "relaxed_in": "r²SCAN", "before_relaxation": {"source": "a calculated one from the Materials Project", "space_group": "P3m1", "cell": {"a": 3.928, "c": 32.335}, "sites": [["Cd", "1a", 0, 0, 0], ["Cd", "1a", 0, 0, 0.2036], ["Zn", "1a", 0, 0, 0.4019], ["Zn", "1a", 0, 0, 0.6003], ["Zn", "1a", 0, 0, 0.7984], ["Zn", "1b", "1/3", "2/3", 0.0995], ["Zn", "1b", "1/3", "2/3", 0.3049], ["Zn", "1b", "1/3", "2/3", 0.5006], ["Zn", "1b", "1/3", "2/3", 0.6999], ["Zn", "1b", "1/3", "2/3", 0.895], ["S", "1a", 0, 0, 0.0777], ["S", "1a", 0, 0, 0.2816], ["S", "1a", 0, 0, 0.4757], ["S", "1a", 0, 0, 0.6747], ["S", "1a", 0, 0, 0.8717], ["S", "1b", "1/3", "2/3", 0.1714], ["S", "1b", "1/3", "2/3", 0.3779], ["S", "1b", "1/3", "2/3", 0.575], ["S", "1b", "1/3", "2/3", 0.7739], ["S", "1b", "1/3", "2/3", 0.9674]]}}, "notes_on_the_results": {"notes": ["DFT reaches this structure both by itself and after a learned potential has taken the relaxation's first steps. No distortion of lower symmetry was looked for, except any that an order of spins or orbitals brings, so the crystal may be unstable against one.", "Through its 4 S, each Cd shares corners with 6 Cd (Cd–S–Cd 102°) and 6 Zn. Through its 4 S, each Zn shares corners with 0 to 6 Cd and 6 to 12 Zn (Zn–S–Zn 109 to 110°).", "No moments survive from a start with parallel spins.", "The band gap is direct, at Γ."]}, "run_times": {"relaxation_and_ground_state": ["The learned potential PET-MAD, first guess at the structure, which DFT may not use (20 atoms): 17 s on 4 vCPUs (Intel Xeon).", "r²SCAN single point, 3 runs (20 atoms): from 21 s (36 k-points, spin-polarised) to 24 s (144 k-points) on 4 vCPUs (AMD EPYC), summing to 66 s.", "r²SCAN relaxation, 2 runs (20 atoms): 14 s (36 k-points, 3 steps) and 16 s (25 k-points, 5 steps) on 4 vCPUs (AMD EPYC).", "r²SCAN single point with band energies, 2 runs (20 atoms, 36 k-points): 17 s (bands at 6 k-points) and 25 s (bands at 26 k-points) on 4 vCPUs (Intel Xeon).", "Together these used 10 vCPU-minutes."]}}